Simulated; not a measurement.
{"formula": "MoP", "space_group": "P-6m2", "property": "Bader charges", "method": {"name": "r²SCAN, with Bader's analysis of the density", "program": "our DFT code", "known_error": "In our tests on over 100 crystals, our DFT code's and VASP's mean charges of an element differed by 0.01 e in the median, and by about 0.3 e at most, in perchlorates, where our DFT code's match a calculation with all the electrons."}, "notes": ["A Bader charge is not an oxidation state: in a salt it's usually smaller, and in an alloy it also counts how the atoms share the space.", "Our own script averages the atoms' charges, and gives any maximum of the density on a bond between two like atoms of a non-metal or metalloid to those atoms.", "Electrons between the atoms, as in an electride, count as an atom's unless the density has a maximum there."], "values": {"mean_charges_e": {"Mo": 0.8, "P": -0.8}, "mean_basin_volumes_Å3": {"Mo": 13.7, "P": 15.2}}, "structure": {"cell": {"a": 3.235, "c": 3.182}, "sites": [["Mo", "1a", 0, 0, 0], ["P", "1d", "1/3", "2/3", 0.5]], "relaxed_in": "r²SCAN", "starting_structure": "a measured one from the Crystallography Open Database"}, "ground_state": {"method": "r²SCAN", "program": "our DFT code", "energy_above_hull_meV_per_atom": 0, "magnetic_order": "none"}, "run_times": {"this_property": ["Our DFT code, r²SCAN single point with Bader charges (2 atoms, 21×21×21 k-mesh): 10 s on 4 vCPUs (AMD EPYC)."]}}